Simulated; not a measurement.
{"formula": "LaAg2BiO2Se2", "space_group": "P4mm", "property": "effective masses", "method": {"name": "r²SCAN without spin–orbit coupling or phonons, as the bare bands' conductivity masses, averaged over each edge's carriers at 300 K", "program": "The DFT code and BoltzTraP2 26.3.1", "known_error": "Without spin–orbit coupling, masses in compounds of Tl, Pb, Bi, Po or At can be far off, and in our tests on two lead chalcogenides were about four times the measured ones or more."}, "notes": ["A carrier's mass is the harmonic mean over directions.", "The distance to the next band is the least at one k-point, among the states within 0.1 eV of the edge.", "Spin–orbit coupling on its heavy atoms can change the masses markedly.", "The remaining notes are on the crystal's structure and ground state.", "The ground state's two gaps alone don't show whether spin–orbit coupling has inverted the bands.", "r²SCAN puts Cu's and Ag's filled d levels too high, so such a compound's gap is typically 0.6 to 1.1 eV too narrow, and can close.", "With spin–orbit coupling a gap in r²SCAN is usually too narrow, unless the bands are inverted, so it needn't be nearer the real one than the gap without."], "caution": "Some of these results are doubtful; see the notes after them.", "structure": {"cell": {"a": 4.066, "c": 9.49}, "sites": [["Ag", "2c", 0.5, 0, 0], ["La", "1a", 0, 0, 0.3693], ["Bi", "1b", 0.5, 0.5, 0.6255], ["O", "2c", 0.5, 0, 0.5044], ["Se", "1a", 0, 0, 0.8064], ["Se", "1b", 0.5, 0.5, 0.204]], "relaxed_in": "r²SCAN", "starting_structure": "a calculated one from the Open Quantum Materials Database"}, "values": {"electron_mass_mₑ": 0.21, "electron_masses_by_direction_mₑ": {"in the ab plane": 0.16, "along c": 0.57}, "electron_density_of_states_mass_mₑ": 0.24, "effective_density_of_conduction_states_at_300_K_per_cm3": 2.9e+18, "conduction_bottom_at": "Z", "distance_to_the_next_conduction_band_eV": 2.0, "hole_mass_mₑ": 0.92, "hole_masses_by_direction_mₑ": {"in the ab plane": 0.62, "along c": 21}, "hole_density_of_states_mass_mₑ": 3.8, "effective_density_of_valence_states_at_300_K_per_cm3": 1.8e+20, "valence_top_at": "R", "distance_to_the_next_valence_band_eV": 0.0}, "ground_state": {"method": "r²SCAN", "program": "dft", "energy_above_hull_meV_per_atom": 11, "magnetic_order": "none"}, "notes_on_the_results": {"notes": ["With spin–orbit coupling the valence top is at Γ, so the holes' masses may differ from these."]}, "run_times": {"this_property": ["r²SCAN single point with band energies, 2 runs (8 atoms, 144 k-points): 18 s (bands at 40 k-points) and 43 s (bands at 156 k-points) on 4 vCPUs (AMD EPYC).", "r²SCAN single point with band energies, 4 runs (8 atoms, 144 k-points): from 17 s (bands at 246 k-points) to 23 s (bands at 320 k-points) on 16 vCPUs (AMD EPYC), summing to 77 s.", "BoltzTraP2, band interpolation and Boltzmann transport (8 atoms, 3 bands, 657 irreducible k-points): 19 s on 4 vCPUs (AMD EPYC).", "Together these used 26 vCPU-minutes."]}}